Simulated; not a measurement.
{"formula": "Y3Sc2", "space_group": "R-3m", "property": "a calculation that gave no result", "of": {"calculation": "magnetocrystalline anisotropy", "settings": {"functional": "r2SCAN", "self-consistent": false}}, "method": {"name": "magnetocrystalline anisotropy, for the crystal as relaxed in r²SCAN", "program": "dft"}, "notes": ["The remaining notes are on the crystal's structure and ground state.", "A non-collinear magnetic order, of which none was calculated, may be lower.", "r²SCAN can give a metal moments that are too large, or that the real one lacks, and can choose the wrong order."], "caution": "The crystal's structure or ground state is in some doubt; see the notes after the results.", "structure": {"cell": {"a": 3.502, "c": 42.703}, "sites": [["Y", "3a", 0, 0, 0], ["Y", "6c", 0, 0, 0.2021], ["Sc", "6c", 0, 0, 0.3991]], "relaxed_in": "r²SCAN", "starting_structure": "a calculated one from the Alexandria database"}, "ground_state": {"method": "r²SCAN", "program": "dft", "energy_above_hull_meV_per_atom": 88, "magnetic_order": "antiferromagnetic"}, "notes_on_the_results": {"notes": ["The anisotropy is not settled, since the spins' response to spin–orbit coupling could not be solved.", "The remaining notes are on the crystal's structure and ground state.", "Another structure of this formula, one from Alexandria in space group C2/c, lies 49 meV per atom below the crystal."]}, "run_times": {"this_calculation": ["r²SCAN single point with force-theorem magnetic anisotropy, stopped by an error (10 atoms, 121 k-points, spin-polarised): 69 s on 16 vCPUs (Intel Xeon)."]}}